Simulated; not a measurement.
{"formula": "ScMgCuAg", "space_group": "F-43m", "property": "relaxed structure and formation energy", "method": {"name": "r²SCAN", "program": "dft", "known_error": "On alloys and other crystals with few anions or none in our tests, it missed measured formation enthalpies by 0.05 eV per atom and volumes by 1.5% on average. Its competing phases and elements may have used any of our builds. Put on one zero, their energies agreed within 0.13 meV per atom in nine of ten, but about one magnetic run in fifty ended in another state."}, "notes": ["A learned potential took the relaxation's first steps, and DFT finished it. No distortion of lower symmetry was looked for, except any that an order of spins or orbitals brings, so the crystal may be unstable against one.", "The hull is built from a list of measured and predicted phases of these elements, in the same method. Most of those were relaxed by a learned potential and then loosely by DFT, which in a few left the potential's cell as it was.", "In our tests the cohesive energies of 22 transition metals missed by 0.4 eV per atom on average, and a compound carries its elements' errors in proportion.", "The states at the Fermi level are averaged over about 0.1 eV.", "The formation energy is relative to hcp Sc (ferromagnetic in r²SCAN, unlike the real metal; the moments lower that metal by about 40 meV per Sc atom), hcp Mg, fcc Cu and fcc Ag.", "Our list of phases has no other structure of this formula, so none was compared."], "structure": {"cell": {"a": 6.543}, "sites": [["Sc", "4a", 0, 0, 0], ["Mg", "4b", 0.5, 0.5, 0.5], ["Cu", "4c", 0.25, 0.25, 0.25], ["Ag", "4d", 0.75, 0.75, 0.75]], "relaxed_in": "r²SCAN", "before_relaxation": {"source": "a calculated one from the Open Quantum Materials Database", "space_group": "F-43m", "cell": {"a": 6.588}, "sites": [["Sc", "4a", 0, 0, 0], ["Mg", "4b", 0.5, 0.5, 0.5], ["Cu", "4c", 0.25, 0.25, 0.25], ["Ag", "4d", 0.75, 0.75, 0.75]]}}, "values": {"formation_energy_eV_per_atom": -0.208, "energy_above_hull_meV_per_atom": 32, "cohesive_energy_eV_per_atom": 3.33, "band_gap_eV": 0.0, "states_at_fermi_level_per_eV_per_atom": 0.59, "unenhanced_sommerfeld_coefficient_mJ_per_K2_per_mol_of_atoms": 1.4, "density_g_per_cm3": 5.71, "volume_Å3_per_atom": 17.5, "magnetic_order": "none", "dimensions_of_bonding": 3, "is_polar": false, "nearest_neighbours_Å": {"Mg–Cu": 2.83, "Sc–Ag": 2.83, "Sc–Cu": 2.83}, "neighbours": {"Sc": "4 Ag at 2.83 Å, 4 Cu at 2.83 Å and 6 Mg at 3.27 Å", "Mg": "4 Cu at 2.83 Å, 4 Ag at 2.83 Å and 6 Sc at 3.27 Å", "Cu": "4 Sc at 2.83 Å, 4 Mg at 2.83 Å and 6 Ag at 3.27 Å", "Ag": "4 Sc at 2.83 Å, 4 Mg at 2.83 Å and 6 Cu at 3.27 Å"}, "lowest_mixture_of_other_formulas": [{"formula": "MgAg", "space_group": "Pm-3m", "share_of_atoms": 0.5, "formation_energy_eV_per_atom": -0.211, "structure_is_from": "the Materials Project"}, {"formula": "ScCu", "space_group": "Pm-3m", "share_of_atoms": 0.5, "formation_energy_eV_per_atom": -0.27, "structure_is_from": "the Materials Project"}], "energy_above_that_mixture_meV_per_atom": 32}, "notes_on_the_results": {"notes": ["No lower state came from starting with parallel or opposed spins."]}, "run_times": {"relaxation_and_ground_state": ["The learned potential PET-MAD, first guess at the structure, which DFT may not use (4 atoms): 14 s on 4 vCPUs (AMD EPYC).", "r²SCAN single point, 7 runs: from 6 s (4 atoms, 8×8×8 k-mesh, light settings) to 20 s (8 atoms, 256 k-points, spin-polarised, light settings) on 4 vCPUs (AMD EPYC), summing to 74 s.", "r²SCAN relaxation, 2 runs (4 atoms, 4 steps): 8 s (8×8×8 k-mesh) and 21 s (15×15×15 k-mesh) on 4 vCPUs (AMD EPYC).", "r²SCAN single point with band energies (4 atoms, 9×9×9 k-mesh, bands at 108 k-points): 10 s on 4 vCPUs (AMD EPYC).", "Together these used 8.5 vCPU-minutes."]}}